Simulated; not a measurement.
{"formula": "Zr3NiBi", "space_group": "P2_1/m", "property": "optical response and colour of a metal", "method": {"name": "r²SCAN", "program": "dft", "known_error": "In our tests on 21 metals, its reflectance near 633 nm missed the measured one by 4 percentage points in the median, but by 19 to 28 in copper, TiN and AuAl₂, and in an earlier test by 38 in VN."}, "notes": ["The spectrum is that of independent particles, without local fields or spin–orbit coupling. The free electrons' damping isn't calculated, but taken as 0.1 eV. The transitions between bands are smeared by 0.1 eV, and their lifetimes, which would smooth peaks and dips, are left out.", "A reflectance is a flat surface's at normal incidence, and the colour is that of its mirror reflection in daylight. They and ε are means over polarisations. The film is free-standing and has that mean ε, and the sunlight is AM1.5G. The sphere is far smaller than the wavelength, and a value for a range is a mean over photon energy. The dip is the lowest clear local minimum from 390 to 750 nm, and its place is only rough.", "The lowest plasmon is taken as the first energy at which ε₁ rises through zero with an ε₂ under 2, or under 5 if that zero is sharp. The strongest peak of energy loss can lie far higher. Over 8 eV ε₁ often grazes zero, so the plasmon can be many eV wide, and another zero could have counted. Its energy hasn't been tested against measurement."], "values": {"unscreened_plasma_energy_of_free_electrons_eV": 2.31, "least_unscreened_plasma_energy_over_polarisations_eV": 1.77, "polarisation_of_plasmon_and_onset": "in the direction in which the crystal conducts best", "lowest_plasmon_eV": 16.02, "interband_onset_eV": null, "reflectance_percent": {"450 nm": 45, "550 nm": 47, "633 nm": 48, "650 nm": 48}, "permittivity_at_633_nm": {"ε1": 3.7, "ε2": 17}, "dip_in_reflectance": {"wavelength_nm": 420, "reflectance_percent": 45}, "interband_ε2": {"0.5 eV": 72, "0.75 eV": 55, "1 eV": 36, "1.25 eV": 26, "1.5 eV": 23, "2 eV": 17, "3 eV": 15, "5 eV": 9.5}, "colour_CIELAB": {"L*": 74, "a*": 0, "b*": 2, "C*": 2}, "sunlight_absorbed_by_an_opaque_piece_percent": 46, "daylight_through_a_10_nm_film_percent": 27, "width_of_hyperbolic_range_eV": 0.0, "absorption_of_a_small_sphere_in_water_um2_per_um3": {"400 to 700 nm": 14, "700 to 1350 nm": 5.8}, "mean_interband_ε2_from_800_to_2500_nm": 40}, "structure": {"cell": {"a": 7.591, "b": 4.029, "c": 7.796, "beta": 116.66}, "sites": [["Zr", "2e", 0.0388, 0.25, 0.2173], ["Zr", "2e", 0.3207, 0.25, 0.9095], ["Zr", "2e", 0.6782, 0.25, 0.4136], ["Ni", "2e", 0.076, 0.25, 0.5778], ["Bi", "2e", 0.671, 0.25, 0.8022]], "relaxed_in": "r²SCAN", "starting_structure": "a calculated one from the Alexandria database"}, "ground_state": {"method": "r²SCAN", "program": "dft", "energy_above_hull_meV_per_atom": 54, "magnetic_order": "none"}, "notes_on_the_results": {"notes": ["The free electrons' plasma energy is 2.31 eV (2.9 along b, 2.1 perpendicular to the bc plane and 1.8 along c). The plasmon is given for light polarised in the direction in which the crystal conducts best. That polarisation's ε₁ first rises through zero at 1.30 eV, but with an ε₂ of 23 that is too damped to count as a plasmon. The lowest zero that is sharp, or has little loss, is the plasmon at 16.02 eV.", "For light polarised in the direction in which the crystal conducts best, the ε₂ of the transitions between bands is already over 1 at 0.3 eV, the lowest energy that is looked at, so no onset is given. A clear window, in which it stays under 1 just above the plasmon, is looked for only where the plasmon lies under 5 eV.", "At 633 nm, depending on the polarisation, the reflectance runs from 46 to 51%, a contrast of 5 points.", "The absorption of a small sphere of it in water has no strong, clear peak between 0.5 and 5 eV, but rises to 52 μm² per μm³ by 5 eV. The sphere's plasmon needs ε₁ near −3.5 and a small ε₂.", "From 0.3 eV, the lowest energy that is looked at, to 1.67 eV, ε₁ is negative for one polarisation and positive for another, and that is the widest of several such stretches. But to count as hyperbolic it has to be larger in size than ε₂ in both, and no such range is 0.05 eV wide. Within that stretch it comes nearest at 0.30 eV, where ε is −27 + 107i along b and 42 + 100i at 13° from c."]}, "run_times": {"this_property": ["r²SCAN single point with independent-particle optics (10 atoms, 288 k-points, 171 bands, k·p interpolation between the k-points): 72 s on 16 vCPUs (AMD EPYC)."]}}